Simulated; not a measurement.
{"formula": "Cr5Rh6Sn", "space_group": "Immm", "property": "electric field gradients and quadrupole couplings", "method": {"name": "r²SCAN", "program": "dft", "known_error": "In our tests on 74 crystals, none a known magnet or with a U, 83 quadrupole couplings lay typically 10% from the measured ones, but small ones can be far off, and in four salts with nearly degenerate d orbitals Fe's Mössbauer splittings were mostly 1.6 to 3 times too large."}, "notes": ["The gradients are for atoms at rest. Vzz is the tensor's principal value of largest size. A coupling is the size of eQVzz/h, for the isotope's tabulated quadrupole moment Q (Stone, IAEA, INDC(NDS)-0833, 2021). A site's number counts its element's sites in the structure's order.", "Spin–orbit coupling is left out, which can move the gradients at and beside Sn. In our tests it moved some heavy elements' by next to nothing, and Bi's in Bi₂Se₃ by over half.", "The gradients are those of the magnetic state, whose order, uneven filling of the orbitals or slight distortion can give a site a gradient or an asymmetry that the structure's symmetry forbids. Where it makes a site's atoms differ, the largest is given. An NQR line leaves out the hyperfine field of that order, which would split it.", "The remaining notes are on the crystal's structure and ground state.", "r²SCAN puts the magnetic metals Cr, Fe and Co too low in energy beside many of their compounds, so one that has been made can seem unstable, most of all where that element is among its competing phases.", "r²SCAN can give a metal moments that are too large, or that the real one lacks, and can choose the wrong order.", "r²SCAN's large moments on Cr made several metals' volumes over 5% too large in our tests."], "caution": "Some of these results are doubtful; see the notes after them.", "values": {"sites": {"Cr1": {"Vzz_1e21_V_per_m2": 0.81, "asymmetry": 0.28, "Vzz_axis": "along c", "isotope": "53Cr", "quadrupole_coupling_size_MHz": 2.94, "highest_NQR_line_MHz": 1.49}, "Cr2": {"Vzz_1e21_V_per_m2": -0.9, "asymmetry": 0.36, "Vzz_axis": "along b", "isotope": "53Cr", "quadrupole_coupling_size_MHz": 3.25, "highest_NQR_line_MHz": 1.66}, "Cr3": {"Vzz_1e21_V_per_m2": -1.21, "asymmetry": 0.43, "Vzz_axis": "along b", "isotope": "53Cr", "quadrupole_coupling_size_MHz": 4.41, "highest_NQR_line_MHz": 2.27}, "Rh1": {"Vzz_1e21_V_per_m2": 2.68, "asymmetry": 0.64}, "Rh2": {"Vzz_1e21_V_per_m2": 3.52, "asymmetry": 0.26}, "Sn": {"Vzz_1e21_V_per_m2": 2.57, "asymmetry": 0.6}}}, "structure": {"cell": {"a": 3.92, "b": 7.322, "c": 11.811}, "sites": [["Cr", "2a", 0, 0, 0], ["Cr", "4i", 0, 0, 0.3237], ["Cr", "4j", 0.5, 0, 0.1657], ["Rh", "4h", 0, 0.256, 0.5], ["Rh", "8l", 0, 0.2474, 0.1683], ["Sn", "2d", 0.5, 0, 0.5]], "relaxed_in": "r²SCAN", "starting_structure": "a calculated one from the Alexandria database"}, "ground_state": {"method": "r²SCAN", "program": "dft", "energy_above_hull_meV_per_atom": 29, "magnetic_order": "antiferromagnetic"}, "notes_on_the_results": {"notes": ["By Löwdin's projections, Cr1's d orbitals hold 4.93 electrons, and dxy + dx²−y² − (dxz + dyz)/2 − dz² is −0.01, with z along the axis of Vzz; Cr2's d orbitals hold 4.95 electrons, and dxy + dx²−y² − (dxz + dyz)/2 − dz² is +0.04, with z along the axis of Vzz; Cr3's d orbitals hold 4.90 electrons, and dxy + dx²−y² − (dxz + dyz)/2 − dz² is +0.03, with z along the axis of Vzz. These counts move charge from anions to cations, so they compare only between sites with like neighbours, and to about 0.03 electron. A positive imbalance makes Vzz more positive, but uneven p orbitals, which aren't counted, often outweigh it.", "At Rh1, Rh2 and Sn, a coarser mesh of k-points may change the gradient by up to a quarter, or by 0.04 × 10²¹ V/m² where it is small."]}, "run_times": {"this_property": ["r²SCAN single point with electric field gradients, 2 runs (24 atoms, spin-polarised): 1.8 min (270 k-points) and 2.4 min (546 k-points) on 16 vCPUs (Intel Xeon).", "r²SCAN single point (24 atoms, 270 k-points, spin-polarised): 2.2 min on 16 vCPUs (Intel Xeon).", "Together these used 1.7 vCPU-hours."]}}